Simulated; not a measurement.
{"formula": "PuAgSn", "space_group": "P6_3/mmc", "property": "optical response and colour of a metal", "method": {"name": "r²SCAN", "program": "dft", "known_error": "In our tests on 21 metals, its reflectance near 633 nm missed the measured one by 4 percentage points in the median, but by 19 to 28 in copper, TiN and AuAl₂, and in an earlier test by 38 in VN."}, "notes": ["The spectrum is that of independent particles, without local fields or spin–orbit coupling. The free electrons' damping isn't calculated, but taken as 0.1 eV. The transitions between bands are smeared by 0.1 eV, and their lifetimes, which would smooth peaks and dips, are left out.", "A reflectance is a flat surface's at normal incidence, and the colour is that of its mirror reflection in daylight. They and ε are means over polarisations. The film is free-standing and has that mean ε, and the sunlight is AM1.5G. The sphere is far smaller than the wavelength, and a value for a range is a mean over photon energy.", "r²SCAN puts the filled d bands of Ag too high, so any transitions from them begin too low, in a true metal by some tenths of an eV. These are the figures of the magnetic order that is given, and can change much with that order. The plasma energy and colour can be far off if the moments are false. Correlation, which makes the electrons of a narrow f band heavier, is left out, so the real plasma energies are probably lower. r²SCAN misplaces the f levels of Pu, so the transitions from or to them are unreliable.", "The lowest plasmon is taken as the first energy at which ε₁ rises through zero with an ε₂ under 2, or under 5 if that zero is sharp. The strongest peak of energy loss can lie far higher. Over 8 eV ε₁ often grazes zero, so the plasmon can be many eV wide, and another zero could have counted. Its energy hasn't been tested against measurement.", "The remaining notes are on the crystal's structure and ground state.", "A partly filled 5f shell has several states in r²SCAN, and a calculation can end in one that is up to 0.1 eV per atom above the lowest, with another gap and another ranking of the magnetic orders. In our tests, r²SCAN's volumes for metals with moments on plutonium ran from 6% too small to 10% too large.", "The ground state's moments on plutonium are the spins alone, without the orbital moments that spin–orbit coupling brings. The real moments on plutonium, and their order, may be quite different, and in many such metals they vanish.", "DFT can miss strong correlation in the 5f bands of plutonium, so the real states at the Fermi level may be quite different.", "r²SCAN can give a metal moments that are too large, or that the real one lacks, and can choose the wrong order."], "caution": "The crystal's structure or ground state is in some doubt; see the notes after the results.", "values": {"unscreened_plasma_energy_of_free_electrons_eV": 3.63, "least_unscreened_plasma_energy_over_polarisations_eV": 2.28, "polarisation_of_plasmon_and_onset": "along c", "lowest_plasmon_eV": 13.6, "interband_onset_eV": null, "reflectance_percent": {"450 nm": 48, "550 nm": 53, "633 nm": 54, "650 nm": 55}, "permittivity_at_633_nm": {"ε1": 0.57, "ε2": 20}, "interband_ε2": {"0.5 eV": 49, "0.75 eV": 31, "1 eV": 23, "1.25 eV": 18, "1.5 eV": 20, "2 eV": 19, "3 eV": 11, "5 eV": 9.1}, "colour_CIELAB": {"L*": 78, "a*": -1, "b*": 4, "C*": 4}, "sunlight_absorbed_by_an_opaque_piece_percent": 45, "daylight_through_a_10_nm_film_percent": 25, "width_of_hyperbolic_range_eV": 0.0, "absorption_of_a_small_sphere_in_water_um2_per_um3": {"400 to 700 nm": 17, "700 to 1350 nm": 5.4}, "mean_interband_ε2_from_800_to_2500_nm": 26}, "structure": {"cell": {"a": 4.975, "c": 6.61}, "sites": [["Pu", "2a", 0, 0, 0], ["Ag", "2c", "1/3", "2/3", 0.25], ["Sn", "2d", "1/3", "2/3", 0.75]], "relaxed_in": "r²SCAN", "starting_structure": "a calculated one from the Open Quantum Materials Database"}, "ground_state": {"method": "r²SCAN", "program": "dft", "energy_above_hull_meV_per_atom": 16, "magnetic_order": "ferromagnetic", "kind_of_order_is_decided_in_this_method": false}, "notes_on_the_results": {"notes": ["The free electrons' plasma energy is 3.63 eV (2.3 across c and 5.4 along c). The plasmon is given for light polarised along c, where the crystal conducts best. With the transitions between bands, the lowest plasmon lies at 13.60 eV, where that polarisation's ε₁ rises through zero and ε₂, with the free electrons' part, is 0.62.", "For light polarised along c, the ε₂ of the transitions between bands is already over 1 at 0.3 eV, the lowest energy that is looked at, so no onset is given. A clear window, in which it stays under 1 just above the plasmon, is looked for only where the plasmon lies under 5 eV.", "At 633 nm, by axis, ε is 4.5 + 20i across c and −7.4 + 19i along c. Depending on the polarisation, it reflects 51% across c and 61% along c, a contrast of 11 points by the unrounded values.", "The absorption of a small sphere of it in water has no strong, clear peak between 0.5 and 5 eV, but rises to 61 μm² per μm³ by 5 eV. The sphere's plasmon needs ε₁ near −3.5 and a small ε₂.", "From 0.52 eV to 3.88 eV, ε₁ is negative for one polarisation and positive for another. But to count as hyperbolic it has to be larger in size than ε₂ in both, and no such range is 0.05 eV wide. Within that stretch it comes nearest at 1.33 eV, where ε is 9.0 + 17i across c and −10 + 20i along c.", "The remaining notes are on the crystal's structure and ground state.", "The crystal lies 16 meV per atom above another structure of this formula, one built by analogy with a form of CeAgSn, in space group P6_3/mmc too, with much the same sites but 6% larger in volume.", "The magnetic order is undecided, since the lowest states are too close to rank with confidence.", "Spin–orbit coupling takes the ground state's density of states at the Fermi level from 1.20 to 0.96 per eV per atom. So large a change may come from a sharp peak, and is then unreliable."]}, "run_times": {"this_property": ["r²SCAN single point with independent-particle optics (6 atoms, 1,152 k-points, 65 empty bands, k·p interpolation between the k-points, spin-polarised): 67 min on 4 vCPUs (Intel Xeon)."]}}